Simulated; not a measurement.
{"formula": "SrCaZnSbAs", "space_group": "Cmc2_1", "property": "spin–orbit splittings at the band edges", "method": {"name": "r²SCAN with spin–orbit coupling", "program": "dft", "known_error": "In our tests on 11 semiconductors with no atom heavier than tellurium, r²SCAN's split-off energies were typically 5% under the measured ones (in Carrier and Wei, arXiv:cond-mat/0403409), while its gaps are usually too narrow, and its spin splittings have had only one test against measurement (Sakano et al., arXiv:1205.3005)."}, "notes": ["The bands, and so the gap, were made self-consistent with spin–orbit coupling, with no atom moved.", "Coordinates of k are in the reciprocal axes of the conventional cell.", "The remaining notes are on the crystal's structure and ground state.", "Without spin–orbit coupling, a narrow gap in r²SCAN+rVV10 of a compound of Sb, Te, Hg or Tl can be too wide as well as too narrow."], "values": {"r²SCAN_gap_without_the_coupling_eV": 0.72, "r²SCAN_gap_with_the_coupling_eV": 0.63, "valence_top_at": "near k = (0, 0.04, 0)", "conduction_bottom_at": "zone-boundary point k = (0, 1, 0)", "valence_split_off_energy_eV": 0.38, "valence_spin_splitting_meV": 9, "valence_spin_splitting_coefficient_α_eV_Å": 0.28, "conduction_spin_splitting_meV": 0, "conduction_spin_splitting_coefficient_α_eV_Å": 0.18}, "structure": {"cell": {"a": 4.392, "b": 16.537, "c": 7.512}, "sites": [["Sr", "4a", 0, 0.2175, 0], ["Ca", "4a", 0, 0.0285, 0.3551], ["Zn", "4a", 0, 0.4101, 0.1962], ["Sb", "4a", 0, 0.4305, 0.5681], ["As", "4a", 0, 0.1596, 0.609]], "relaxed_in": "r²SCAN+rVV10", "starting_structure": "a calculated one from the Open Quantum Materials Database"}, "ground_state": {"method": "r²SCAN+rVV10", "program": "dft", "energy_above_hull_meV_per_atom": 21, "magnetic_order": "none"}, "notes_on_the_results": {"notes": ["Without the coupling, the valence edge at Γ has three levels within 259 meV. With it, the second pair of levels there lies 202 meV lower than the first, and the third 525 meV lower. That fits one threefold level which the crystal field has split, with a split-off energy of 383 meV, though the levels' orbitals weren't examined.", "Without the coupling, the conduction edge isn't a threefold level that lies clear of the other bands, so it gets no split-off energy.", "Spins at the valence edge: the band's two branches lie 8.6 meV apart. The edge lies 0.016 Å⁻¹ from Γ, where time reversal makes them meet, and 1.8 meV higher than the band there. Near Γ they part by 2αk, with a linear coefficient α of 0.28 eV Å across [0 0 1] and next to nothing along it. The spins turn the opposite way to k as k goes round the point, in Dresselhaus's pattern. Their component along any one axis makes up at most 53% of their squared length, with each direction of k weighted by its splitting squared. Rashba's pattern makes up 0% of the spins' squared length, with the same weights.", "Spins at the conduction edge: the band's two branches lie within 1 meV of each other. Near the zone-boundary point k = (0, 1, 0) they part by 2αk, with a linear coefficient α of 0.18 eV Å along [1 0 0] and next to nothing across it. The spins keep mostly to one axis, along [0 1 0]. Their component along it makes up 98% of their squared length, with each direction of k weighted by its splitting squared. Rashba's pattern makes up 64% of the spins' squared length, with the same weights."]}, "run_times": {"this_property": ["r²SCAN single point, 2 runs (10 atoms): 13 s (40 k-points) and 19 s (160 k-points) on 4 vCPUs (AMD EPYC).", "r²SCAN single point with band energies (10 atoms, 80 k-points, bands at 130 k-points): 16 s on 16 vCPUs (AMD EPYC).", "r²SCAN single point with band energies (10 atoms, 80 k-points, bands at 27 k-points): 21 s on 4 vCPUs (AMD EPYC).", "r²SCAN+SOC single point with band energies (10 atoms, 72 k-points, with a search for the band edges over many further k-points): 49 s on 16 vCPUs (AMD EPYC).", "Together these used 21 vCPU-minutes."]}}